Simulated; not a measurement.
{"formula": "Y6Ni2Sb", "space_group": "Immm", "property": "Mössbauer parameters", "of": {"nucleus": "121Sb"}, "method": {"name": "r²SCAN", "program": "dft", "known_error": "In our tests its isomer shifts missed 16 measured ones by 0.5 mm/s on average, and its quadrupole couplings missed 83 measured ones of various elements, three of them Sb's, by 10% in the median."}, "notes": ["The parameters are for atoms at rest. Velocities are for the γ ray of 37.13 keV. The coupling is eQVzz, for the ground level's tabulated quadrupole moment Q of −543 mb (Stone, IAEA, INDC(NDS)-0833, 2021). A site's number counts its element's sites in the structure's order.", "The isomer shift is against InSb, from the density at the nucleus by a straight line that is fitted to the measured shifts of 16 sites. In our tests that line put InSb itself at +0.47 mm/s, and not at zero. How well it ranks similar crystals hasn't been tested.", "Spin–orbit coupling is left out, which can move the gradients at and beside Sb. In our tests it moved some heavy elements' by next to nothing, and Bi's in Bi₂Se₃ by over half.", "Where the asymmetry is near 1, the signs and Vzz's axis say little."], "values": {"sites": {"Sb1": {"isomer_shift_mm_per_s": 1.46, "quadrupole_coupling_mm_per_s": -3.37, "Vzz_1e21_V_per_m2": 7.68, "asymmetry": 0.82, "Vzz_axis": "along b"}, "Sb2": {"isomer_shift_mm_per_s": 1.14, "quadrupole_coupling_mm_per_s": -4.0, "Vzz_1e21_V_per_m2": 9.11, "asymmetry": 0.33, "Vzz_axis": "along a"}}, "mean_isomer_shift_mm_per_s": 1.3}, "structure": {"cell": {"a": 9.297, "b": 9.861, "c": 10.163}, "sites": [["Y", "8l", 0, 0.2943, 0.2243], ["Y", "8m", 0.189, 0, 0.1725], ["Y", "8n", 0.2966, 0.3202, 0], ["Ni", "4g", 0, 0.1432, 0], ["Ni", "4i", 0, 0, 0.3757], ["Sb", "2b", 0, 0.5, 0.5], ["Sb", "2d", 0.5, 0, 0.5]], "relaxed_in": "r²SCAN", "starting_structure": "a calculated one from the Alexandria database"}, "ground_state": {"method": "r²SCAN", "program": "dft", "energy_above_hull_meV_per_atom": 63, "magnetic_order": "none"}, "notes_on_the_results": {"notes": ["By Löwdin's projections, Sb1's valence shell holds 1.56 s and 3.94 p electrons, of which the p orbital along the axis of Vzz holds 1.28 electrons, and the two across it 1.33 each on average; Sb2's valence shell holds 1.51 s and 3.85 p electrons, of which the p orbital along the axis of Vzz holds 1.25 electrons, and the two across it 1.30 each on average. These counts move charge from anions to cations, so they compare only between sites with like neighbours, and to about 0.03 electron. In our tests an imbalance of under 0.2 electron followed the gradient poorly. In a few test crystals an s electron was worth about −19 mm/s of shift, and a p electron +1."]}, "run_times": {"this_property": ["r²SCAN single point with electric field gradients, 2 runs (18 atoms): 19 s (192 k-points) and 54 s (500 k-points) on 16 vCPUs (AMD EPYC).", "r²SCAN single point (18 atoms, 192 k-points): 24 s on 16 vCPUs (AMD EPYC).", "Together these used 26 vCPU-minutes."]}}